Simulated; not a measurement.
{"formula": "Pr2AuP2O", "space_group": "C2/m", "property": "orbital make-up of the electronic states", "method": {"name": "r²SCAN, with Löwdin's projections of the states", "program": "our DFT code", "known_error": "In our tests on 61 crystals, our DFT code and VASP agreed within 0.05 eV on a centre and 1 point on a share nine times in ten, but another choice of orbitals often changes a share by 10 to 60% of itself, and typically moves a centre by 0.1 eV, or by 0.3 for an early metal's d and 0.7 for a metal's p."}, "notes": ["Our DFT code projects the states on free atoms' orbitals, made orthogonal by Löwdin's method, and our own script averages over energy, so counts and shares are approximate.", "A shell's centre is the mean energy of the middle 80% of its filled states, over all its element's atoms, and its marks are the means around their 10% and 90% points. Its count includes its share of the bonds, so a formally empty shell has one too.", "What a shell has below the lowest energy that is counted, as in the 2s bands of N, O and F, is left out, so its count can be short.", "Energies are from the Fermi level, and states are counted down to −12 eV. A shell may have gaps between its marks, so its centre is a mean and needn't be a level. Weight in a distant band can pull a mark far out, and the centre too.", "Densities of states are of both spins, and are converged to about 5%, except beside narrow peaks and in dips. Those at the Fermi level are averaged over about 0.1 eV, so beside a steep edge they take in its tail.", "The rest of the states lies in shells that aren't named, such as most elements' outer s, or in no orbital, as between the atoms. Most metals' empty p shells aren't projected on, so their neighbours' counts and shares take in part of that weight.", "The d shell of Pr is wide enough to take in part of the neighbours' states, so its weight in the filled states and at the Fermi level can be too high.", "These states are calculated without spin–orbit coupling, which would split Au 5d.", "The remaining notes are on the crystal's structure and ground state.", "Pr is calculated as trivalent, with its 4f electrons held in the core, so their moment and levels are left out. Its PAW file is pslibrary's, regenerated with an added f projector that was set by agreement with VASP.", "The ground state's values with spin–orbit coupling are our DFT code's without it, plus the changes that VASP finds in r²SCAN, since our DFT code can't add it with our PAW files that hold 4f electrons in the core."], "caution": "The crystal's structure or ground state is in some doubt; see the notes after the results.", "structure": {"cell": {"a": 15.418, "b": 4.249, "c": 10.003, "beta": 130.92}, "sites": [["Pr", "4i", 0.1319, 0, 0.3118], ["Pr", "4i", 0.1743, 0, 0.7326], ["Au", "4i", 0.4128, 0, 0.1257], ["P", "4i", 0.1451, 0, 0.0245], ["P", "4i", 0.452, 0, 0.5473], ["O", "4i", 0.2789, 0, 0.631]], "relaxed_in": "r²SCAN", "starting_structure": "a measured one from the Crystallography Open Database"}, "values": {"filled_shells": {"Pr 5d": {"electrons_per_atom": 1.7, "centre_eV": -3.9, "lower_mark_eV": -7.6, "upper_mark_eV": -1.4}, "Au 5d": {"electrons_per_atom": 9.5, "centre_eV": -5.65, "lower_mark_eV": -6.9, "upper_mark_eV": -3.7}, "P 3p": {"electrons_per_atom": 3.8, "centre_eV": -3.49, "lower_mark_eV": -6.5, "upper_mark_eV": -1.3}, "O 2p": {"electrons_per_atom": 4.8, "centre_eV": -4.48, "lower_mark_eV": -5.3, "upper_mark_eV": -3.4}}, "states_at_the_fermi_level_per_eV_per_atom": 0.067, "mean_states_per_eV_per_atom_in_ranges_from_the_fermi_level": {"−1.5 to 0 eV": 0.21, "−0.3 to 0 eV": 0.04, "0 to 0.3 eV": 0.12, "0 to 1.5 eV": 0.23}, "shares_at_the_fermi_level_percent": {"Pr 5d": 47, "P 3p": 29, "Au 5d": 7, "O 2p": 2, "the rest": 15}, "states_at_the_fermi_level_per_eV_per_atom_of_its_element": {"Pr 5d": 0.095, "Au 5d": 0.027, "P 3p": 0.059, "O 2p": 0.007}}, "ground_state": {"method": "r²SCAN", "program": "our DFT code", "energy_above_hull_meV_per_atom": 0, "magnetic_order_without_4f_moments": "none"}, "notes_on_the_results": {"notes": ["Within 1.5 eV of the Fermi level the density of states, per eV and atom and averaged over about 0.1 eV, is highest (0.64) at the upper end of that range. Within 1.5 eV of the Fermi level it is lowest (0.038) at −0.20 eV.", "The remaining notes are on the crystal's structure and ground state.", "The ground state's bands, in r²SCAN, touch or overlap only slightly, and that functional can close a real gap."]}, "run_times": {"this_property": ["Our DFT code, r²SCAN single point with density of states (12 atoms, 9×9×9 k-mesh, 17×17×17 k-mesh for the density of states): 2.1 min on 16 vCPUs (AMD EPYC)."]}}